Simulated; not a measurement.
{"series": "On α-AlF₃(01-12) at its sixfold site, MCl₄ hands one Cl to one Al atom, and leaves with one of the surface's halogen atoms", "what_changes": "the central atom M", "about": "These values are gathered from the members' own records, and the series may have further members that aren't given here. A pair of members is compared in the methods that have both. The methods disagree on it if two put it in opposite orders, each by more than any stated margin, and it's otherwise too close to tell if one is within that margin. Signs are counted likewise. A percentage is null where the mean size is within the margin. Agreement between methods doesn't show that they're right.", "quantities": [{"quantity": "the barrier from the lowest earlier minimum on the surface to the saddle, in eV"}, {"quantity": "the largest rise on the whole way from the reactants to the products, any desorption included, in eV"}, {"quantity": "the saddle's energy from the gas, in eV"}, {"quantity": "the adsorption energy, in eV", "methods_and_checks": ["A model of a step in thermal atomic layer etching. Materials and reagents are varied systematically, so this pair needn't be a known or workable etch. A star marks what is bound to the surface. Each gas is the one written molecule, though some would condense or form dimers, as those of Al and Ga do strongly. Plane-wave PAW DFT on slabs in the DFT code, with no zero-point terms. A learned potential proposed the structures, r²SCAN+rVV10 converged them, and any other method is a single point on those. This sort missed our check against the temperatures at which chlorosilanes begin to exchange Cl for F on fluoride powders, which tests only an order. Over 14 cases, the path's highest point over the free reagent in r²SCAN+rVV10 put 16 of 22 like pairs (73%) in the measured order, where the mark was 75% and chance gives 50%. No other reagent or sort of surface was tested. Si(CH₃)₄, which doesn't react, lay above SiCl₄ on 5 of the 5 fluorides that have both values, where the mark was 5 of 6. No single step's measured barrier was found. RPBE has no dispersion term, so can put a state that dispersion binds, as it does a large adsorbed molecule, far too high. The methods' agreement is therefore also counted without it. A search with twice the effort and another seed led DFT to a highest saddle or a product over 0.1 eV lower in 8 of 28 repeated cases (by up to 1.19 eV), and to another sort of outcome in 3. On bare oxides alone, it found a lower one in 4 of 7. "], "agreement": {"margin": 0.03, "all methods but RPBE": {"on_each_pair's_order": {"agree": 7, "disagree": 0, "too_close_to_tell": 3}}, "all methods": {"on_each_pair's_order": {"agree": 7, "disagree": 0, "too_close_to_tell": 3}}, "HSE06-D3(BJ) against r²SCAN+rVV10": {"on_each_pair's_order": {"agree": 8, "disagree": 0, "too_close_to_tell": 2}, "mean_difference": 0.118, "mean_absolute_difference_as_percent_of_the_mean_size": 11.3}, "rev-vdW-DF2 against r²SCAN+rVV10": {"on_each_pair's_order": {"agree": 7, "disagree": 0, "too_close_to_tell": 3}, "mean_difference": 0.266, "mean_absolute_difference_as_percent_of_the_mean_size": 25.4}, "ωB97M-V against r²SCAN+rVV10": {"on_each_pair's_order": {"agree": 9, "disagree": 0, "too_close_to_tell": 1}, "mean_difference": 0.062, "mean_absolute_difference_as_percent_of_the_mean_size": 5.9}, "RPBE against r²SCAN+rVV10": {"on_each_pair's_order": {"agree": 9, "disagree": 0, "too_close_to_tell": 1}, "mean_difference": 1.32, "mean_absolute_difference_as_percent_of_the_mean_size": 126.6}}}, {"quantity": "the reaction energy, in eV", "methods_and_checks": ["A model of a step in thermal atomic layer etching. Materials and reagents are varied systematically, so this pair needn't be a known or workable etch. A star marks what is bound to the surface. Each gas is the one written molecule, though some would condense or form dimers, as those of Al and Ga do strongly. Plane-wave PAW DFT on slabs in the DFT code, with no zero-point terms. A learned potential proposed the structures, r²SCAN+rVV10 converged them, and any other method is a single point on those. This sort missed our check against the temperatures at which chlorosilanes begin to exchange Cl for F on fluoride powders, which tests only an order. Over 14 cases, the path's highest point over the free reagent in r²SCAN+rVV10 put 16 of 22 like pairs (73%) in the measured order, where the mark was 75% and chance gives 50%. No other reagent or sort of surface was tested. Si(CH₃)₄, which doesn't react, lay above SiCl₄ on 5 of the 5 fluorides that have both values, where the mark was 5 of 6. No single step's measured barrier was found. RPBE has no dispersion term, so can put a state that dispersion binds, as it does a large adsorbed molecule, far too high. The methods' agreement is therefore also counted without it. A search with twice the effort and another seed led DFT to a highest saddle or a product over 0.1 eV lower in 8 of 28 repeated cases (by up to 1.19 eV), and to another sort of outcome in 3. On bare oxides alone, it found a lower one in 4 of 7. "], "agreement": {"margin": 0.03, "all methods but RPBE": {"on_each_pair's_order": {"agree": 9, "disagree": 1}}, "all methods": {"on_each_pair's_order": {"agree": 9, "disagree": 1}}, "HSE06-D3(BJ) against r²SCAN+rVV10": {"on_each_pair's_order": {"agree": 10, "disagree": 0}, "mean_difference": -0.012, "mean_absolute_difference_as_percent_of_the_mean_size": 3.9}, "rev-vdW-DF2 against r²SCAN+rVV10": {"on_each_pair's_order": {"agree": 9, "disagree": 1}, "mean_difference": 0.036, "mean_absolute_difference_as_percent_of_the_mean_size": 11.8}, "ωB97M-V against r²SCAN+rVV10": {"on_each_pair's_order": {"agree": 9, "disagree": 0, "too_close_to_tell": 1}, "mean_difference": -0.022, "mean_absolute_difference_as_percent_of_the_mean_size": 8.5}, "RPBE against r²SCAN+rVV10": {"on_each_pair's_order": {"agree": 9, "disagree": 0, "too_close_to_tell": 1}, "mean_difference": 0.082, "mean_absolute_difference_as_percent_of_the_mean_size": 26.8}}}]}